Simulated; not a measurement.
{"formula": "Na6OSI2", "space_group": "Fm-3m", "property": "effective masses", "method": {"name": "r²SCAN without spin–orbit coupling or phonons, as the bare bands' conductivity masses, averaged over each edge's carriers at 300 K", "program": "The DFT code and BoltzTraP2 26.3.1", "known_error": "We have no test on bands as narrow as its holes', whose masses depend strongly on the functional, and whose real carriers often hop as small polarons, while in our tests the electrons' masses of 12 semiconductors were 8% off HSE06's."}, "notes": ["The distance to the next band is the least at one k-point, among the states within 0.1 eV of the edge.", "Spin–orbit coupling on its heavy atoms can change the masses markedly.", "Spin–orbit coupling splits a degenerate valence top, and in our tests on nine cubic crystals made the holes' density-of-states mass 1.8 times lighter.", "The remaining notes are on the crystal's structure and ground state.", "The gap in r²SCAN is typically 20 to 30% too narrow, by our tests."], "structure": {"cell": {"a": 9.909}, "sites": [["Na", "24e", 0.2309, 0, 0], ["O", "4a", 0, 0, 0], ["S", "4b", 0.5, 0.5, 0.5], ["I", "8c", 0.25, 0.25, 0.25]], "relaxed_in": "r²SCAN", "starting_structure": "a calculated one from the Open Quantum Materials Database"}, "values": {"electron_mass_mₑ": 0.3, "electron_density_of_states_mass_mₑ": 0.3, "effective_density_of_conduction_states_at_300_K_per_cm3": 4.1e+18, "conduction_bottom_at": "Γ", "distance_to_the_next_conduction_band_eV": 1.68, "hole_mass_mₑ": 4.6, "hole_density_of_states_mass_mₑ": 8.1, "effective_density_of_valence_states_at_300_K_per_cm3": 5.8e+20, "valence_top_at": "Γ", "distance_to_the_next_valence_band_eV": 0.0}, "ground_state": {"method": "r²SCAN", "program": "dft", "energy_above_hull_meV_per_atom": 25, "magnetic_order": "none"}, "notes_on_the_results": {"notes": ["Three bands meet at the valence top, to within 5 meV."]}, "run_times": {"this_property": ["r²SCAN single point with band energies, 4 runs (10 atoms, 4×4×4 k-mesh): from 10 s (bands at 14 k-points) to 26 s (bands at 74 k-points) on 4 vCPUs (Intel Xeon), summing to 72 s.", "r²SCAN single point with band energies, 2 runs (10 atoms, 4×4×4 k-mesh, bands at 320 k-points): 10 to 11 s each on 16 vCPUs (Intel Xeon).", "BoltzTraP2, band interpolation and Boltzmann transport (10 atoms, 7 bands, 157 irreducible k-points): 7 s on 4 vCPUs (AMD EPYC).", "Together these used 11 vCPU-minutes."]}}